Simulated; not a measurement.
{"material": "Mo(110) on ZrO₂(111) (baddeleyite structure)", "family": "metal films on oxides and halides", "design": {"metal": "Mo(110)", "substrate": "ZrO2(111)"}, "interface": "Mo(110) on ZrO₂(111) (baddeleyite structure)", "metal_structure": "bcc", "model": "A clean film on a clean face, at 0 K. It is strained to a common cell with at least six of its atoms to a layer, and never to a smaller one or a multiple of that, even where the two lattices match, so it usually meets the face at many different sites. The work of adhesion is the work to part them, or twice the metal's surface energy if that is less. The contact angle follows from it by the Young–Dupré equation.", "method": "r²SCAN+rVV10 with PAW at 450 eV, in the DFT code. The learned potential PET-MAD searched for the face's reconstruction and the film's placing, and DFT relaxed the lowest that it found, with the ceramic's lower half held and the film's outer layers rigid. There is no dipole correction. Each material's crystal and surface energy, and an insulator's band edges, were calculated once beforehand, and aren't among this design's timed runs.", "check_against_measurements": {"summary": "The work of adhesion was compared with published wetting, mostly read at second hand (Harding 1970, Ogino 1973, Li 1992, Gladkikh 2015, and others). Nearly all is of liquid drops, whose works were divided by 0.78, the median ratio of the liquids' measured tensions to the calculated surface energies. On 46 pairs, changes were 0.73 J/m² off, against 0.84 for predicting none, but changes of substrate alone were no better than predicting none, and Fe, Co and Ni on silica came out about 1 J/m² too low. So the least change is supported only for a change of metal. A single contact angle, fitted to all pairs, does better, at 0.60. Pairs that reacted in the laboratory were left out, though some are allowed here, such as Ti on MgO. The angle was not scored, and the height and the barrier are unchecked. Three pairs that were found later, on Y₂O₃ and BaTiO₃, were missed by 0.4 to 0.6 J/m², and leave those figures nearly as they are. Only 16 of the listed crystals were compared, so the rest are unchecked, as are films of Sb, Bi and compounds.", "properties": {"work of adhesion": {"bar": "missed, with an error in a change of 0.73 J/m² where at most 0.45 was allowed, and 73% of signs right where 80% were needed", "least_change_taken_as_resolved": "0.8 J/m²"}}, "failed": {"a work of adhesion's change between two substrates": "an error in a change of 0.68 J/m², against a bar of 0.45 and 0.60 for predicting no change"}}, "work_of_adhesion_J_per_m2": 1.85, "work_to_part_J_per_m2": 1.85, "work_to_part_before_sides_relax_J_per_m2": 3.02, "work_to_part_by_PET_MAD_J_per_m2": 1.36, "given_back_as_sides_relax_J_per_m2": {"film": 0.16, "ceramic": 1.01}, "contact_angle_degrees": 117, "metal_surface_energy_J_per_m2": 3.37, "ceramic_surface_energy_mean_of_both_faces_J_per_m2": 1.57, "first_layer_above_highest_ceramic_atom_angstrom": 1.45, "first_layer_to_nearest_ceramic_atom": {"Mo–O": {"least_angstrom": 2.16, "mean_angstrom": 2.24, "film_atoms": 7, "film_atoms_near_the_least": 7, "near_means_within_angstrom": 0.35}, "Mo–Zr": {"least_angstrom": 2.72, "mean_angstrom": 3.02, "film_atoms": 7, "film_atoms_near_the_least": 3, "near_means_within_angstrom": 0.35}}, "in_the_top_angstrom_of_a_cell_of_the_bare_face": "4 O and 1 Zr", "area_angstrom2": 49.4, "film_principal_strains": [0.0698, -0.0556], "angle_as_laid_between_film_shortest_in_plane_bond_and_face_shortest_repeat_degrees": 19.7, "k_mesh": [4, 4, 1], "electron_barrier_with_HSE06_edges_eV": 1.14, "ceramic_HSE06_gap_on_its_mesh_eV": 5.23, "barrier_range_over_the_middle_atoms_eV": 0.78, "barrier_definition": "The bulk's HSE06 conduction edge, lined up on the electrostatic potential at the slab's middle atoms, less the slab's r²SCAN+rVV10 Fermi level. The range is the span of those atoms' line-ups. That span is between single sites of a thin, relaxed slab, and isn't the mean's error. In 173 test designs the innermost atoms alone moved the mean by at most about 0.25 eV.", "bulk_HSE06_and_r2SCAN_edges_seconds_on_16_CPUs": 103, "crystals": ["ZrO₂ is indexed in P21/c, with a = 5.131 Å, b = 5.232 Å, c = 5.290 Å, β = 99.2°, as DFT relaxed it."], "structure_relaxed_by_PET_MAD": {"cell_angstrom": [[7.328, 0.0, 0.0], [-3.144, 6.743, 0.0], [0.0, 0.0, 27.116]], "elements": ["O", "O", "O", "O", "Zr", "Zr", "Zr", "Zr", "O", "O", "O", "O", "O", "O", "O", "O", "Zr", "Zr", "Zr", "Zr", "O", "O", "O", "O", "O", "O", "O", "O", "Zr", "Zr", "Zr", "Zr", "O", "O", "O", "O", "Mo", "Mo", "Mo", "Mo", "Mo", "Mo", "Mo", "Mo", "Mo", "Mo", "Mo", "Mo", "Mo", "Mo", "Mo", "Mo", "Mo", "Mo", "Mo", "Mo", "Mo", "Mo", "Mo", "Mo", "Mo", "Mo", "Mo", "Mo"], "positions_angstrom": [[3.321, 3.567, 5.5], [-1.075, 2.902, 5.769], [1.007, 5.459, 5.839], [-2.502, 6.27, 6.024], [2.987, 5.273, 6.437], [-0.751, 4.881, 6.503], [4.346, 2.312, 6.693], [0.361, 1.599, 6.773], [5.783, 0.697, 7.093], [2.43, 1.574, 7.156], [4.626, 4.116, 7.619], [0.308, 3.471, 7.751], [-0.534, 5.826, 8.326], [2.45, 5.175, 8.499], [0.43, 0.945, 8.73], [4.364, 1.859, 8.908], [2.452, 0.882, 9.282], [5.877, 0.402, 9.359], [0.571, 4.445, 9.516], [4.024, 3.95, 9.609], [2.13, 2.982, 9.985], [-1.307, 3.982, 10.201], [0.873, 6.426, 10.378], [3.689, 5.7, 10.636], [6.275, 1.388, 11.194], [1.88, 0.783, 11.417], [4.081, 3.122, 11.627], [0.695, 4.159, 11.797], [-1.265, 3.184, 12.233], [2.228, 2.752, 12.247], [4.18, 6.718, 12.338], [0.198, 6.181, 12.394], [-1.646, 5.279, 12.68], [2.264, 6.168, 13.384], [0.368, 1.946, 13.363], [3.4, 1.291, 13.543], [5.505, 5.307, 14.887], [8.179, 6.498, 15.071], [6.06, 8.3, 15.04], [4.178, 10.216, 15.034], [3.453, 7.464, 14.947], [8.676, 9.342, 14.952], [10.059, 4.591, 14.956], [5.004, 4.019, 17.143], [7.706, 4.984, 17.158], [5.753, 6.885, 17.147], [3.783, 8.836, 17.192], [10.423, 5.924, 17.162], [8.441, 7.893, 17.194], [6.481, 9.792, 17.146], [5.377, 5.458, 19.393], [8.068, 6.421, 19.393], [6.123, 8.348, 19.393], [4.178, 10.275, 19.393], [3.432, 7.385, 19.393], [8.815, 9.311, 19.393], [10.013, 4.494, 19.393], [5.003, 4.013, 21.616], [7.695, 4.976, 21.616], [5.75, 6.903, 21.616], [3.805, 8.83, 21.616], [10.386, 5.94, 21.616], [8.441, 7.866, 21.616], [6.496, 9.793, 21.616]]}, "structure_relaxed_by_DFT": {"cell_angstrom": [[7.328, 0.0, 0.0], [-3.144, 6.743, 0.0], [0.0, 0.0, 27.116]], "elements": ["O", "O", "O", "O", "Zr", "Zr", "Zr", "Zr", "O", "O", "O", "O", "O", "O", "O", "O", "Zr", "Zr", "Zr", "Zr", "O", "O", "O", "O", "O", "O", "O", "O", "Zr", "Zr", "Zr", "Zr", "O", "O", "O", "O", "Mo", "Mo", "Mo", "Mo", "Mo", "Mo", "Mo", "Mo", "Mo", "Mo", "Mo", "Mo", "Mo", "Mo", "Mo", "Mo", "Mo", "Mo", "Mo", "Mo", "Mo", "Mo", "Mo", "Mo", "Mo", "Mo", "Mo", "Mo"], "positions_angstrom": [[3.321, 3.567, 5.5], [-1.075, 2.902, 5.769], [1.007, 5.459, 5.839], [-2.502, 6.27, 6.024], [2.987, 5.273, 6.437], [-0.751, 4.881, 6.503], [4.346, 2.312, 6.693], [0.361, 1.599, 6.773], [5.783, 0.697, 7.093], [2.43, 1.574, 7.156], [4.626, 4.116, 7.619], [0.308, 3.471, 7.751], [-0.534, 5.826, 8.326], [2.45, 5.175, 8.499], [0.43, 0.945, 8.73], [4.364, 1.859, 8.908], [2.452, 0.882, 9.282], [5.877, 0.402, 9.359], [0.571, 4.445, 9.516], [4.034, 3.954, 9.624], [2.123, 2.982, 9.972], [-1.303, 3.983, 10.174], [0.873, 6.431, 10.362], [3.661, 5.686, 10.637], [6.286, 1.397, 11.167], [1.88, 0.777, 11.39], [4.083, 3.097, 11.593], [0.69, 4.156, 11.787], [-1.272, 3.17, 12.244], [2.233, 2.74, 12.239], [4.171, 6.727, 12.332], [0.186, 6.178, 12.382], [-1.658, 5.265, 12.614], [2.246, 6.153, 13.355], [0.392, 1.963, 13.354], [3.418, 1.304, 13.496], [5.507, 5.346, 14.841], [8.129, 6.484, 15.018], [6.073, 8.323, 14.99], [4.174, 10.226, 15.035], [3.45, 7.437, 14.884], [8.689, 9.316, 14.916], [10.05, 4.599, 14.911], [4.999, 4.042, 17.118], [7.71, 4.975, 17.128], [5.742, 6.904, 17.093], [3.77, 8.839, 17.148], [10.402, 5.934, 17.118], [8.44, 7.898, 17.147], [6.497, 9.792, 17.111], [5.365, 5.465, 19.337], [8.056, 6.428, 19.337], [6.111, 8.355, 19.337], [4.166, 10.282, 19.337], [3.42, 7.392, 19.337], [8.803, 9.318, 19.337], [10.002, 4.501, 19.337], [4.992, 4.02, 21.56], [7.683, 4.983, 21.56], [5.738, 6.91, 21.56], [3.793, 8.836, 21.56], [10.375, 5.946, 21.56], [8.43, 7.873, 21.56], [6.484, 9.8, 21.56]]}, "run_times": ["search of a film's placings with PET-MAD (64 atoms): 65 s on 16 vCPUs (AMD EPYC).", "r²SCAN+rVV10 relaxation of a slab, 5 runs (28 to 64 atoms): 44 to 212 s each on 16 vCPUs (AMD EPYC).", "r²SCAN+rVV10 levels of a slab (64 atoms): 42 s on 16 vCPUs (Intel Xeon)."]}